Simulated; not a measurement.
{"formula": "SrMg2In9", "space_group": "P4/mmm", "property": "Bader charges", "method": {"name": "r²SCAN, with Bader's analysis of the density", "program": "our DFT code", "known_error": "In our tests on over 100 crystals, our DFT code's and VASP's mean charges of an element differed by 0.01 e in the median, and by about 0.3 e at most, in perchlorates, where our DFT code's match a calculation with all the electrons."}, "notes": ["Sites are numbered by element in the order of the structure's list, and are given only where an element's atoms differ by 0.05 e or more.", "A Bader charge is not an oxidation state: in a salt it's usually smaller, and in an alloy it also counts how the atoms share the space.", "Our own script averages the atoms' charges, and gives any maximum of the density on a bond between two like atoms of a non-metal or metalloid to those atoms.", "Electrons between the atoms, as in an electride, count as an atom's unless the density has a maximum there."], "structure": {"cell": {"a": 4.69, "c": 13.938}, "sites": [["Sr", "1a", 0, 0, 0], ["Mg", "2g", 0, 0, 0.3376], ["In", "1c", 0.5, 0.5, 0], ["In", "2e", 0, 0.5, 0.5], ["In", "2h", 0.5, 0.5, 0.3375], ["In", "4i", 0, 0.5, 0.1812]], "relaxed_in": "r²SCAN", "starting_structure": "a calculated one from the Alexandria database"}, "values": {"mean_charges_e": {"Sr": 1.26, "Mg": 1.46, "In": -0.46}, "charges_of_unlike_sites_e": {"In1": -0.38, "In2": -0.47, "In3": -0.46, "In4": -0.48}, "mean_basin_volumes_Å3": {"Sr": 19.2, "Mg": 8.3, "In": 30.1}}, "ground_state": {"method": "r²SCAN", "program": "our DFT code", "energy_above_hull_meV_per_atom": 53, "magnetic_order": "none"}, "run_times": {"this_property": ["Our DFT code, r²SCAN single point with Bader charges (12 atoms, 288 k-points): 51 s on 4 vCPUs (Intel Xeon)."]}}